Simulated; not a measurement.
{"formula": "WMo2Te6", "space_group": "P-6m2", "property": "Bader charges", "method": {"name": "r²SCAN+rVV10, with Bader's analysis of the density", "program": "our DFT code", "known_error": "In our tests on over 100 crystals, our DFT code's and VASP's mean charges of an element differed by 0.01 e in the median, and by about 0.3 e at most, in perchlorates, where our DFT code's match a calculation with all the electrons."}, "notes": ["A Bader charge is not an oxidation state: in a salt it's usually smaller, and in an alloy it also counts how the atoms share the space.", "Our own script averages the atoms' charges, and gives any maximum of the density on a bond between two like atoms of a non-metal or metalloid to those atoms.", "The values leave out spin–orbit coupling.", "The remaining notes are on the crystal's structure and ground state.", "Without spin–orbit coupling, a narrow gap in r²SCAN+rVV10 of a compound of Sb, Te, Hg or Tl can be too wide as well as too narrow.", "With spin–orbit coupling a gap in r²SCAN+rVV10 is usually too narrow, so it needn't be nearer the real one than the gap without."], "values": {"mean_charges_e": {"W": 0.73, "Mo": 0.68, "Te": -0.35}, "mean_basin_volumes_Å3": {"W": 16.8, "Mo": 16.1, "Te": 31.7}}, "structure": {"cell": {"a": 3.539, "c": 22.032}, "sites": [["W", "1a", 0, 0, 0], ["Mo", "2h", "1/3", "2/3", 0.3223], ["Te", "2g", 0, 0, 0.2408], ["Te", "2g", 0, 0, 0.4037], ["Te", "2h", "1/3", "2/3", 0.0817]], "relaxed_in": "r²SCAN+rVV10", "starting_structure": "a calculated one from the Alexandria database"}, "ground_state": {"method": "r²SCAN+rVV10", "program": "our DFT code", "energy_above_hull_meV_per_atom": 22, "magnetic_order": "none"}, "run_times": {"this_property": ["Our DFT code, r²SCAN+rVV10 single point with Bader charges (9 atoms, 242 k-points): 37 s on 4 vCPUs (AMD EPYC)."]}}